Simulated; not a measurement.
{"formula": "C12H10O2", "space_group": "P-1", "property": "refractive index and optical absorption", "method": {"name": "r²SCAN+rVV10 by independent particles, moved to HSE06's gap, without excitons, local fields, phonons or spin–orbit coupling", "program": "dft", "known_error": "In our tests on three crystals of molecules or rare-gas atoms the refractive index was 6 to 9% too high, partly because their relaxed cells are denser than the measured ones."}, "notes": ["Local fields, which are strong in a molecule or a molecular ion, would lower the index most along its bonds, and can halve the birefringence, though they hardly changed a carbonate's.", "The onsets rest on HSE06's gap, which is too narrow in such crystals, and leave out excitons, which lower a real edge and so take back much of that error, or reverse it. In our two tests, that gap lay 0.3 and 0.4 eV above the measured edge of absorption.", "Coordinates of k are in the reciprocal axes of the conventional cell.", "The remaining notes are on the crystal's structure and ground state.", "In a crystal of molecules, the gap in r²SCAN+rVV10 was typically 35 to 45% narrower than by G₀W₀ in our tests."], "values": {"refractive_index_at_long_wavelengths": 1.82, "electronic_permittivity": 3.3, "refractive_index_at_589_nm": 1.87, "refractive_index_at_589_nm_by_polarisation": {"at 21° from b": 1.57, "at 27° from c": 1.92, "at 41° from a": 2.08}, "birefringence_at_long_wavelengths": 0.447, "birefringence_at_589_nm": 0.51, "abbe_number": 22, "onset_of_direct_absorption_at_1_per_μm_eV": 4.11, "onset_above_band_gap_eV": 0.02, "onset_of_direct_absorption_at_10_per_μm_eV": 4.22, "direct_absorption_at_589_nm_per_μm": 0, "efficiency_of_an_ideal_solar_cell_0.5_μm_thick_by_direct_absorption_percent": 0.0}, "structure": {"cell": {"a": 6.522, "b": 7.251, "c": 9.47, "alpha": 95.62, "beta": 104, "gamma": 106.39}, "sites": [["C", "2i", 0.0239, 0.1024, 0.2353], ["C", "2i", 0.019, 0.1838, 0.3739], ["C", "2i", 0.0308, 0.6811, 0.3588], ["C", "2i", 0.0481, 0.6117, 0.2105], ["C", "2i", 0.1681, 0.0208, 0.8684], ["C", "2i", 0.176, 0.3769, 0.6238], ["C", "2i", 0.1873, 0.8635, 0.5969], ["C", "2i", 0.1928, 0.5124, 0.8708], ["C", "2i", 0.2284, 0.3179, 0.4854], ["C", "2i", 0.3267, 0.4961, 0.7615], ["C", "2i", 0.3712, 0.0647, 0.8353], ["C", "2i", 0.3814, 0.9847, 0.6992], ["H", "2i", 0.1085, 0.7369, 0.1586], ["H", "2i", 0.1677, 0.5307, 0.2181], ["H", "2i", 0.1832, 0.1409, 0.2106], ["H", "2i", 0.1615, 0.0854, 0.9747], ["H", "2i", 0.2072, 0.666, 0.8997], ["H", "2i", 0.2635, 0.4641, 0.972], ["H", "2i", 0.3015, 0.4446, 0.4389], ["H", "2i", 0.3561, 0.2447, 0.5078], ["H", "2i", 0.4641, 0.9837, 0.3311], ["H", "2i", 0.5205, 0.1619, 0.9153], ["O", "2i", 0.215, 0.7945, 0.4622], ["O", "2i", 0.4712, 0.4269, 0.212]], "relaxed_in": "r²SCAN+rVV10", "starting_structure": "a measured one from the Crystallography Open Database"}, "ground_state": {"method": "r²SCAN+rVV10", "program": "dft", "energy_above_hull_meV_per_atom": 189, "magnetic_order": "none"}, "notes_on_the_results": {"notes": ["Every transition is moved up by 0.84 eV, which makes the least direct gap 4.11 eV, as in HSE06. The band gap in HSE06 is 4.09 eV, and without phonons nothing is absorbed between the two.", "The transition across r²SCAN+rVV10's least direct gap, at the zone-boundary point k = (0, 0.5, 0), is weak: its Kane energy 2|p|²/m is 0.59 eV, as a mean over polarisations. The first transition at that point whose mean Kane energy is 1 eV or more lies 0.79 eV higher.", "Some polarisation reaches 1 per μm at 4.11 eV, and at 4.58 eV all of them do, a spread of 0.47 eV. The first polarisation lies at 57° from a and the last at 25° from c, 85° apart.", "Up to 11 eV, the mean ε₂, smoothed by 0.1 eV, has peaks of 6.7 at 5.7 eV, 3.0 at 6.5 eV and 1.4 at 8.5 eV.", "The remaining notes are on the crystal's structure and ground state.", "Its volume ends 7% smaller than in the measured structure from which it began. The calculation leaves out thermal and zero-point expansion."]}, "run_times": {"this_property": ["HSE06 single point with band energies (48 atoms, 18 k-points, bands at 9 k-points): 24 s on 16 vCPUs (AMD EPYC).", "r²SCAN+rVV10 single point with independent-particle optics (48 atoms, 48 k-points, 24-point k-mesh for the optics, 177 bands, k·p interpolation between the k-points): 31 s on 16 vCPUs (AMD EPYC).", "r²SCAN+rVV10 single point with independent-particle optics (48 atoms, 48 k-points, 1 k-point for the optics, 65 empty bands): 19 s on 16 vCPUs (AMD EPYC).", "Together these used 20 vCPU-minutes."]}}